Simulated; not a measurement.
{"title": "The residual resistivity of WC (WC type) with F on sites of C, 2.9 for each 100 of all its sites, which is 6% of its C sites", "composition, at.%": {"W": 50.0, "C": 47.1, "F": 2.9}, "the perfect crystal": "WC (WC type), P-6m2 (187)", "series": ["The residual resistivity of WC (WC type) with F on sites of C", "The residual resistivity of WC (WC type) with defects, about 3 for each 100 of all the crystal's sites", "The residual resistivity of carbides with F on sites of C, about 3 for each 100 of all the crystal's sites"], "method": "The Kubo–Greenwood formula, summed by our own script on the levels and velocities of plane-wave PAW DFT in VASP 6.6.1, in r²SCAN, PBEsol and LDA, all on structures that PBEsol relaxed at 520 eV on 2×2×2 k-points. Each method has one self-consistent run on each cell, on 8 other inequivalent k-points, at 400 eV, with a Gaussian smearing of 0.1 eV and the PBE PAW datasets C, F and W. The runs have no spin, and no moments were tried. A periodic cell conducts perfectly by itself, so each one's conductivity, as a mean over directions, was summed with an added scattering rate η of 0.1 to 0.5 eV (a Lorentzian's half width), and fitted to 1/(ρ + aη) + cη. The result is the cells' mean ρ, and the extrapolation is our own. The atoms are at rest, so it leaves out phonons, as well as grain boundaries, surfaces, spin–orbit coupling and localisation beyond the cell.", "structures found by": "Three supercells of different shapes each had 102 W and 102 C sites. In each, 6 random C atoms were replaced by F. Each cell was shaken and relaxed on the learned potential PET-MAD, and PBEsol then relaxed its atoms and its cell. The disorder is frozen in, and wasn't annealed. We didn't calculate whether the crystal would hold so much, or would hold it in this form, so a real film may instead have other defects, clusters or a second phase.", "our tests": "We compared about 680 of our results with about 3 defects for each 100 sites, in PBEsol, with the dilute limit by another method and program, which they needn't match exactly. In hosts with ample carriers, about 530 defects with no spin gave a median of 0.99 times that limit, with four fifths between 0.78 and 1.22 times, and all between 0.3 and 2.5. Another 70 weak scatterers, whose limit is under 5 µΩ·cm, gave 0.8 to 2.3 times, and 34 that were run with spin 0.2 to 1.9. In semimetals and other hosts with few carriers, 46 gave 0.1 to 3.3 times. That leaves out the cases that we call unresolved and ten whose guests lay in another place, and no larger amount was compared. The functionals share these errors, so their spread is no bound on them.", "lab check": "This method narrowly passed its lab check on crystals. r²SCAN (or PBEsol, for three with moments) was off by a factor of 1.32 on average, where our limit for passing is 1.35, against the measured residual resistivities of 21 crystals with 2 to 26% of vacancies or solutes. It gave 0.6 to 1.3 times the measured value, but 3.5 times for one nitride whose perfect crystal is unstable. It put in the right order all ten pairs that differ only in amount, and whose measured values differ by over 20%. None had interstitials or exchanged atoms, and none was of NiAl, TiN, Ru, Mo, Rh or Ir.", "doubts": ["Some of these results are doubtful; see the notes after them."], "results": {"r²SCAN": {"the residual resistivity, in µΩ·cm": 41.9, "the same from each cell alone, µΩ·cm": [61.5, 25.9, 38.2], "the same from η of 0.2 to 0.6 eV, µΩ·cm": 55.4, "the same for the perfect crystal, which should give zero, µΩ·cm": 1.4, "states at the Fermi level, per eV and atom": 0.24, "the perfect crystal's states there": 0.12}, "PBEsol": {"the residual resistivity, in µΩ·cm": 41.1, "the same from each cell alone, µΩ·cm": [58.9, 23.8, 40.5], "the same from η of 0.2 to 0.6 eV, µΩ·cm": 56.4, "the same for the perfect crystal, which should give zero, µΩ·cm": 1.1, "states at the Fermi level, per eV and atom": 0.26, "the perfect crystal's states there": 0.15}, "LDA": {"the residual resistivity, in µΩ·cm": 40.4, "the same from each cell alone, µΩ·cm": [58.4, 23.8, 39.2], "the same from η of 0.2 to 0.6 eV, µΩ·cm": 55.6, "the same for the perfect crystal, which should give zero, µΩ·cm": 0.9, "states at the Fermi level, per eV and atom": 0.26, "the perfect crystal's states there": 0.16}}, "the methods' range, as % of their mean": 4, "the resistivity over the number of defects for each 100 of all the sites, µΩ·cm": {"r²SCAN": 14, "PBEsol": 14, "LDA": 14}, "the relaxed cells, in PBEsol": {"density, g/cm³": 15.7, "the perfect crystal's density, g/cm³": 15.8, "swelling over the perfect crystal with as many sites, % by volume (unsure by 0.5 points or more)": 0.9, "the largest principal strain of any cell against the perfect crystal, at equal volumes, % (unsure by up to 2 points)": 0.3, "rms move of the atoms from their sites, Å": 0.04, "shortest and typical distance from an atom of the first element to the nearest of the second, Å": {"F–F": [4.21, 5.29], "F–C": [2.63, 2.77], "F–W": [2.12, 2.21], "C–C": [2.82, 2.84], "C–W": [2.13, 2.16], "W–W": [2.74, 2.8]}}, "the first cell": {"vectors, Å": [[8.707, 0.0, -8.531], [5.804, 10.056, 5.687], [7.254, -7.542, 8.53]], "atoms, Å": [["C", 15.99, -5.85, 1.42], ["C", 14.5, -3.34, -1.45], ["C", 4.35, -0.84, 4.27], ["C", 10.16, -5.87, 7.1], ["C", 2.88, 1.7, 1.42], ["C", 11.59, 1.68, -4.27], ["C", 8.68, -3.34, 4.27], ["C", 8.7, -3.34, 7.12], ["C", 7.23, -0.83, 1.43], ["C", 7.25, -0.82, 4.26], ["C", 7.22, -0.82, 7.1], ["C", 13.06, -5.89, 4.27], ["C", 5.82, 1.69, -1.42], ["C", 5.79, 1.67, 1.43], ["C", 5.81, 1.69, 4.26], ["C", 14.51, 1.65, -1.42], ["C", 4.32, 4.21, 1.43], ["C", 4.37, 4.19, 4.27], ["C", 18.9, -0.83, 4.27], ["C", 11.59, -3.34, 4.26], ["C", 11.64, -3.33, 7.11], ["C", 10.14, -0.84, -1.43], ["C", 10.16, -0.83, 1.43], ["C", 10.14, -0.82, 4.27], ["C", 10.17, -0.82, 7.1], ["C", 10.17, -0.87, 9.95], ["C", 8.7, 1.65, -4.27], ["C", 8.67, 1.68, -1.42], ["C", 8.7, 1.67, 1.43], ["C", 8.71, 1.68, 4.27], ["C", 8.71, 1.68, 7.11], ["C", 17.41, 1.67, 1.41], ["C", 7.26, 4.19, 1.4], ["C", 7.26, 4.19, 4.27], ["C", 7.26, 4.18, 7.1], ["C", 13.05, -0.84, 9.95], ["C", 5.79, 6.71, 4.27], ["C", 14.51, 6.68, -1.42], ["C", 14.51, -3.35, 1.42], ["C", 14.51, -3.33, 4.3], ["C", 13.06, -0.86, 1.4], ["C", 13.06, -0.82, 4.27], ["C", 13.06, -0.86, 7.11], ["C", 11.59, 1.66, -1.42], ["C", 11.59, 1.68, 1.43], ["C", 11.61, 1.68, 4.27], ["C", 11.61, 1.68, 7.11], ["C", 11.61, 1.68, 9.97], ["C", 10.17, 4.2, -4.29], ["C", 10.14, 4.2, -1.41], ["C", 10.17, 4.2, 1.43], ["C", 10.17, 4.2, 4.27], ["C", 10.17, 4.19, 7.1], ["C", 10.14, 4.19, 9.94], ["C", 15.98, -0.86, 7.11], ["C", 8.72, 6.71, 1.43], ["C", 8.7, 6.71, 4.27], ["C", 8.7, 6.7, 7.1], ["C", 11.61, -3.36, -4.29], ["C", 7.24, 9.23, 4.26], ["C", 1.46, -0.83, 1.42], ["C", 15.98, -0.85, 1.43], ["C", 15.98, -0.82, 4.27], ["C", 14.52, 1.67, 1.43], ["C", 14.52, 1.67, 4.27], ["C", 14.52, 1.67, 7.11], ["C", 14.53, 1.67, 9.95], ["C", 13.06, 4.17, -1.42], ["C", 13.06, 4.16, 1.42], ["C", 13.09, 4.19, 4.27], ["C", 13.07, 4.18, 7.11], ["C", 13.08, 4.19, 9.94], ["C", 7.26, -5.9, 7.1], ["C", 11.62, 6.68, -1.41], ["C", 11.6, 6.71, 1.42], ["C", 11.63, 6.72, 4.27], ["C", 5.8, -3.35, 1.42], ["C", 5.8, -3.37, 4.25], ["C", 10.16, 9.21, 1.42], ["C", 4.35, -0.83, -1.42], ["C", 4.34, -0.84, 1.42], ["C", 17.44, 1.68, 4.26], ["C", 17.41, 1.68, 7.11], ["C", 15.96, 4.17, 1.41], ["C", 15.95, 4.18, 4.25], ["C", 15.98, 4.19, 7.11], ["C", 10.16, -5.88, 4.27], ["C", 14.52, 6.7, 1.44], ["C", 8.72, -3.33, 1.39], ["C", 13.06, 9.21, -1.44], ["C", 7.24, -0.84, -4.27], ["C", 7.25, -0.86, -1.42], ["C", 18.86, 4.15, 4.25], ["C", 13.03, -5.84, 1.43], ["C", 11.62, -3.33, -1.41], ["C", 10.15, -0.83, -4.28], ["F", 17.4, -3.32, 1.33], ["F", 11.52, -3.37, 1.63], ["F", 7.28, 4.19, -1.39], ["F", 13.01, -0.77, -1.53], ["F", 20.32, 1.67, 4.28], ["F", 14.47, 6.59, 4.2], ["W", 8.75, 0.02, -8.48], ["W", 5.8, -5.05, 5.67], ["W", 4.35, -2.51, 2.82], ["W", 2.91, 0.0, -2.84], ["W", 2.9, 0.0, 0.0], ["W", 2.9, 0.0, 2.83], ["W", 8.72, -5.02, 2.84], ["W", 8.71, -5.02, 5.68], ["W", 8.71, -5.07, 8.47], ["W", 7.21, -2.48, 0.05], ["W", 7.24, -2.51, 2.84], ["W", 7.24, -2.51, 5.67], ["W", 11.61, 10.05, 0.0], ["W", 5.8, -0.01, -2.84], ["W", 5.79, 0.0, 0.0], ["W", 5.79, 0.01, 2.84], ["W", 5.84, 0.04, 5.63], ["W", 4.35, 2.53, 0.0], ["W", 4.34, 2.52, 2.84], ["W", 11.66, 5.05, -5.62], ["W", 11.61, -5.07, -0.07], ["W", 11.61, -5.09, 2.91], ["W", 11.62, -5.02, 5.7], ["W", 10.21, -2.48, -2.9], ["W", 10.18, -2.42, 0.0], ["W", 10.09, -2.47, 2.92], ["W", 10.15, -2.5, 5.69], ["W", 10.2, -2.48, 8.47], ["W", 8.7, -0.01, -5.69], ["W", 8.69, -0.01, -2.84], ["W", 8.69, 0.0, 0.01], ["W", 8.7, 0.01, 2.85], ["W", 8.7, 0.01, 5.68], ["W", 8.71, 0.0, 8.52], ["W", 7.25, 2.46, -2.89], ["W", 7.25, 2.46, 0.06], ["W", 7.25, 2.52, 2.85], ["W", 7.26, 2.52, 5.69], ["W", 13.02, -2.48, 8.59], ["W", 5.81, 5.03, 2.86], ["W", 5.81, 5.02, 5.69], ["W", 14.51, -5.04, -0.01], ["W", 14.51, -5.02, 2.84], ["W", 13.06, -2.57, -2.92], ["W", 13.12, -2.55, -0.01], ["W", 13.1, -2.48, 2.89], ["W", 13.01, -2.48, 5.64], ["W", 11.55, 0.04, -2.91], ["W", 11.57, 0.03, 0.05], ["W", 11.61, 0.0, 2.85], ["W", 11.61, 0.01, 5.69], ["W", 11.61, 0.01, 8.52], ["W", 11.62, -0.05, 11.32], ["W", 10.15, 2.47, -5.63], ["W", 10.14, 2.52, -2.83], ["W", 10.14, 2.52, 0.01], ["W", 10.16, 2.52, 2.85], ["W", 10.16, 2.52, 5.69], ["W", 10.16, 2.51, 8.51], ["W", 16.02, -2.48, 5.65], ["W", 8.76, 5.06, 0.07], ["W", 8.71, 5.03, 2.86], ["W", 8.71, 5.03, 5.68], ["W", 8.71, 5.02, 8.51], ["W", 7.25, 7.55, 2.85], ["W", 7.25, 7.55, 5.68], ["W", 15.9, -2.47, -0.06], ["W", 15.92, -2.48, 2.9], ["W", 14.56, 0.03, 0.06], ["W", 14.51, 0.0, 2.85], ["W", 14.52, -0.01, 5.69], ["W", 14.52, -0.01, 8.53], ["W", 13.05, 2.51, -2.84], ["W", 13.05, 2.49, 0.0], ["W", 13.06, 2.5, 2.85], ["W", 13.07, 2.51, 5.69], ["W", 13.07, 2.51, 8.52], ["W", 13.11, 2.54, 11.31], ["W", 11.62, 5.02, -2.83], ["W", 11.62, 5.02, 0.01], ["W", 11.62, 5.03, 2.85], ["W", 11.63, 5.03, 5.68], ["W", 11.61, 5.02, 8.52], ["W", 10.16, 7.54, 0.01], ["W", 10.16, 7.55, 2.85], ["W", 10.15, 7.55, 5.68], ["W", 17.43, -0.01, 2.84], ["W", 17.43, 0.0, 5.7], ["W", 15.97, 2.51, -0.01], ["W", 15.97, 2.5, 2.84], ["W", 15.96, 2.5, 5.69], ["W", 15.97, 2.51, 8.53], ["W", 14.52, 5.01, -0.01], ["W", 14.51, 4.95, 2.77], ["W", 14.52, 4.98, 5.74], ["W", 13.07, 7.48, -2.78], ["W", 13.06, 7.54, 0.0], ["W", 13.01, 7.56, 2.79], ["W", 18.82, 2.54, 2.78], ["W", 18.82, 2.54, 5.74], ["W", 17.4, 5.03, 2.83], ["W", 15.96, 7.54, -0.02]]}, "notes_on_the_results": {"doubts": ["In r²SCAN, PBEsol and LDA the cells differ so much that the value is over 15% unsure.", "In r²SCAN, PBEsol and LDA a higher range of η moves the value by over 20%."]}, "run_times": ["relaxations with the learned potential PET-MAD, and not DFT, 4 runs (204 atoms): 20 to 724 s each on 4 vCPUs (Intel Xeon).", "PBEsol relaxation, in VASP, 4 runs (204 atoms): 679 to 3,721 s each on 32 vCPUs (AMD EPYC, Intel Xeon).", "r²SCAN single point with optical matrix elements, in VASP, 6 runs (204 atoms): 973 to 2,312 s each on 32 vCPUs (AMD EPYC, Intel Xeon).", "PBEsol single point with optical matrix elements, in VASP, 6 runs (204 atoms): 882 to 1,573 s each on 32 vCPUs (AMD EPYC, Intel Xeon).", "LDA single point with optical matrix elements, in VASP, 6 runs (204 atoms): 912 to 1,543 s each on 32 vCPUs (AMD EPYC, Intel Xeon)."]}